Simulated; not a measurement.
{"formula": "Cs2VBr4", "space_group": "I4/mmm", "property": "magnetic ground state among collinear orders", "method": {"name": "r²SCAN+U+rVV10 (U = 1 eV on V)", "program": "dft", "known_error": "On oxides and halides with a U in our tests, it told rightly whether a magnet has a net moment or is an antiferromagnet in 158 of 184, missed measured ordered moments by 0.3 μB on average, and gave an order to 10 of 11 that really have none. Its competing phases and elements may have used any of our builds. Put on one zero, their energies agreed within 0.13 meV per atom in nine of ten, but about one magnetic run in fifty ended in another state."}, "notes": ["The moments are spins alone, and a site's is that within a sphere whose radius is about 0.4 of its atom's shortest bond.", "In our tests on five chlorides and bromides, the gap in r²SCAN with a U was up to 1.5 eV too narrow."], "caution": "Some of these results are doubtful; see the notes after them.", "values": {"magnetic_order": "antiferromagnetic", "kind_of_order_is_decided_in_this_method": true, "net_moment_μB_per_formula_unit": 0.0, "site_moments_μB": {"V": [2.6, -2.6]}, "list_of_orders": [{"order": "the ground state's order (spins opposed in all of the V–V pairs at 5.32 Å and half at 9.54 Å)", "energy_meV_per_magnetic_atom": -23}, {"order": "spins opposed in half of the V–V pairs at 5.32 Å and half at 9.54 Å", "energy_meV_per_magnetic_atom": -11.9}, {"order": "parallel spins", "energy_meV_per_magnetic_atom": 0}, {"order": "spins opposed in none of the V–V pairs at 5.32 Å and all at 9.54 Å", "energy_meV_per_magnetic_atom": 0.0}]}, "structure": {"cell": {"a": 5.315, "c": 17.538}, "sites": [["Cs", "4e", 0, 0, 0.3567], ["V", "2a", 0, 0, 0], ["Br", "4c", 0, 0.5, 0], ["Br", "4e", 0, 0, 0.1522]], "relaxed_in": "r²SCAN+U+rVV10 (U = 1 eV on V)", "starting_structure": "a calculated one from the Alexandria database"}, "ground_state": {"method": "r²SCAN+U+rVV10", "program": "dft", "energy_above_hull_meV_per_atom": 38}, "notes_on_the_results": {"notes": ["By their coarse meshes of k-points, the list's energies can be several meV off.", "Spins are opposed in all of the V–V pairs at 5.32 Å and in none at 7.52 Å. The spins form alternating (110) layers, 3.8 Å apart. The pairs that Br bridges at over 140° are V–Br–V at 5.32 Å (180°), all opposed.", "This is the lowest state found from five collinear starts. The list's distances and energies, per V, are from rougher runs with fewer k-points, on the structure relaxed from parallel spins. With the two compared states relaxed and with the full k-points, this state lies 23 meV per V below parallel spins. The list leaves out the state without moments, which lies at +3157."]}}